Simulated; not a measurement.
{"formula": "AgTaO3", "space_group": "R-3c", "property": "point defect", "of": {"defect": "interstitial O"}, "method": {"name": "r²SCAN supercell at one k-point, searched from several starting structures in PBEsol, corrected for its size, and set against HSE06's band edges", "program": "VASP 6.6.1, with our DFT code for the band edges and the permittivity, and pydefect 0.10.1 for the correction"}, "notes": ["The remaining notes are on the crystal's structure and ground state.", "r²SCAN puts Cu's and Ag's filled d levels too high, so such a compound's gap is typically 0.8 to 1.5 eV too narrow, and can close."], "caution": "Some of these results are doubtful; see the notes after them.", "values": {"host_band_gap_eV": 3.37, "stable_charges": null, "transition_levels": [{"charges": "+1/0", "above_valence_band_eV": null, "below_conduction_band_eV": null}, {"charges": "0/-1", "above_valence_band_eV": 1.53, "below_conduction_band_eV": 1.85}, {"charges": "-1/-2", "above_valence_band_eV": 1.62, "below_conduction_band_eV": 1.75}], "formation_energy_with_fermi_level_at_valence_band_top_eV": {"+1": null, "0": 2.03, "-1": 3.55, "-2": 5.17}, "formation_energy_with_fermi_level_in_mid_gap_eV": 1.8, "growth_for_these_energies": {"chemical_potentials_from_elements_at_0_K_eV": {"O": -0.38}, "in_equilibrium_with": ["solid Ag₂Ta₄O₁₁ from the Materials Project", "solid Ag₃O from the Materials Project"]}, "unpaired_electrons": {"+1": 1, "0": 0, "-1": 1, "-2": 0}, "capture_of_a_carrier": {"charge_before": -1, "captures": "electron", "zero_phonon_line_eV": 1.75, "relaxation_energy_eV": 0.61, "mean_phonon_energy_meV": null, "huang_rhys_factor": null, "classical_barrier_to_nonradiative_capture_eV": null, "emission_peak_if_radiative_eV": 1.14, "emission_width_at_300_K_eV": 0.47}}, "structure": {"cell": {"a": 5.522, "c": 13.763}, "sites": [["Ag", "6a", 0, 0, 0.25], ["Ta", "6b", 0, 0, 0], ["O", "18e", 0.442, 0, 0.25]], "relaxed_in": "r²SCAN", "starting_structure": "a calculated one from the Materials Project"}, "ground_state": {"method": "r²SCAN", "program": "our DFT code", "energy_above_hull_meV_per_atom": 0, "magnetic_order": "none"}, "notes_on_the_results": {"notes": ["Charges from +2 to −2 were calculated, in a supercell of 60 atoms whose images lie 9.6 Å apart. There, at one mean-value k-point, away from Γ, VASP relaxed 16 defect structures with PBEsol, and then, with r²SCAN, the best at each charge that the defect held. A relaxation stops, often at its first step in the second functional, once it is predicted to gain under 4 meV more in the first or 8 meV in the second, and that gain is counted. One that runs out of steps may have up to 50 meV left. The size correction (after Kumagai and Oba) uses a static permittivity taken as over 200. In our DFT code's perturbation theory with r²SCAN a polar vibration is too near zero in frequency to fix the permittivity, and that vibration is taken as real and very soft.", "Aligned by the mean electrostatic potential, HSE06's valence-band top lies 0.84 eV below r²SCAN's, and its conduction-band bottom 0.28 eV above r²SCAN's, whose gap is 2.25 eV with the supercell's settings. These values leave out spin–orbit coupling, which narrows the ground state's gap by 0.06 eV. Unless it is said below, a deep level stays put while those edges move, so its depth changes by that edge's shift.", "At a charge of −2, it has 2 Ta at 2.02 Å, 2 Ag at 2.17 to 2.46 Å and 3 O at 2.24 to 2.42 Å, and one O atom has moved 0.8 Å away from it. At a charge of −1, with one unpaired electron and 73% of the atoms' spin on two Ag and two O, it has 2 Ta at 2.05 Å, 1 Ag at 2.07 Å and 2 O at 2.16 to 2.47 Å, and one O atom has moved 1.0 Å away from it. At a charge of 0, it has 1 O at 1.51 Å. At a charge of +1, with one unpaired electron and 70% of the atoms' spin on two O and four Ag, it has 1 O at 1.45 Å, and one O atom has moved 0.8 Å away from it.", "By these energies the crystal can't form from O₂ at 1000 K and 1 bar (−1.10 eV for O), so the growth that needs the least of that gas is taken, whether or not it is the best. From its element at 0 K, whatever else that would form, it costs 0.38 eV less.", "At a charge of −1 the defect can capture an electron from the conduction-band bottom, which frees 1.75 eV. The atoms then move, and give 0.61 eV to phonons, so the emission peaks at 1.14 eV. Of that relaxation, 0.32 eV is the correction for the cell's size, mostly for the ions' polarisation beyond it. The motion and its forces are only those within the cell. By the forces that set off that motion, the phonons' mean energy is 44 meV, and so the Huang–Rhys factor is 14. That makes the band 0.39 eV wide at half its height in the cold, and 0.47 eV at 300 K. The two states' parabolas cross 0.53 eV up, which is the classical barrier to capture without light. Any error in HSE06's gap passes into these energies. The atoms' path between the two charges isn't known, so the phonons' energy, the Huang–Rhys factor and the barrier can't be trusted. In our tests in GaN, this method's emission peaks were 0.15 to 0.9 eV too low.", "This method gives each carrier all of its band edge's move from r²SCAN to HSE06, or none of it, though a carrier may really take a part. Carriers that several atoms near the defect share are given none, which may leave the calculated state too low at a charge of +1. Carriers in a wide orbital are given all of it, which raises the calculated state by 1.7 eV at a charge of +2, and may be too much. So the energy at a charge of +2 or +1 turns on that, and isn't settled. That leaves the list of stable charges and the level (+1/0) unsettled.", "These numbers aren't settled, and are only for information. The charges that came out stable are +1, 0, −1 and −2. With the Fermi level at the valence-band top, the formation energy came out at 1.88 eV at a charge of +2 and 0.96 eV at +1. Counted from the valence-band top, the runs put the level (+1/0) at 1.06 eV.", "With the Fermi level less than 0.79 eV below the conduction-band bottom its energy is below zero, so it would form until it had pushed the Fermi level back.", "The charge −1 is stable by only 0.05 eV, which is within this method's error, so it may not be stable at all. Each charge's spin was chosen at a k-point that splits degenerate levels, and in PBEsol unless another came close there, so a higher one may be the true one. Only its likeliest places were calculated, so a lower one may have been missed. Only the nearest neighbours are listed, so longer bonds may be left out. In such a compound of Ta, HSE06's gap may be too wide as well as too narrow, and the levels' depths err with it. The edges' error also passes into the formation energies of charged states, and of those with a shallow or localised carrier."], "on_the_method": {"known_error": "This sort of defect wasn't checked systematically, but donors' levels deeper than 0.1 eV were 0.4 eV from measured ones on average, and anion vacancies' 0.6 eV; formation energies were 0.5 eV off for Schottky and Frenkel pairs, nearly all in halides, and a like calculation of neutral oxygen vacancies was 0.8 eV off."}}, "run_times": {"this_property": ["Our DFT code, HSE06 single point with band energies (10 atoms, 4×4×4 k-mesh, bands at 2 k-points): 22 s on 16 vCPUs (AMD EPYC).", "Our DFT code, r²SCAN single point with band energies (10 atoms, 196 k-points, bands at 4 k-points): 9 s on 4 vCPUs (AMD EPYC).", "Our DFT code, r²SCAN DFPT Γ-point phonons, permittivity and Born charges with their ground state (10 atoms, 5×5×5 k-mesh, further k-points of its own for the field's response): 20 s on 16 vCPUs (AMD EPYC).", "Our DFT code, r²SCAN DFPT Γ-point phonons with their ground state (10 atoms, 8×8×8 k-mesh): 35 s on 16 vCPUs (AMD EPYC).", "pydefect, finite-size charge corrections, 26 runs: 2 to 5 s each on 4 vCPUs (AMD EPYC), summing to 63 s.", "Its runs, timed or not, include those on the perfect crystal, and any on an element, but not those behind its hull of competing phases."]}}